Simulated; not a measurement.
{"step": "WOF4* + SiH3* → WOF3* + SiH3F*", "face": "W(110)", "about": "Part of a network of reactions for the thermal atomic layer deposition of W on itself. The slab was cut from the crystal at rev-vdW-DF2's lattice (a = 3.172 Å), and is 6.7 Å thick, with its lowest 50% of atoms held. In rev-vdW-DF2's tests of this slab with Cl, CO and an adatom, a finer k-mesh than the energies' moved an energy of adsorption by up to 0.04 eV (2.1%), a wider cell (where the site was the same) by 0.010 eV (0.5%), and more held layers by 0.02 eV (0.8%), where the percentages are of those energies' mean size.", "method": "Plane-wave PAW DFT in our DFT code. rev-vdW-DF2 made the structures and vibrations, from starts that learned potentials proposed, and r²SCAN+rVV10, optB88-vdW and RPBE are single points on those structures. optB88-vdW is close kin to rev-vdW-DF2, so their agreement shows little, and RPBE has no dispersion, so it binds large fragments too weakly. A star marks what is adsorbed. Each fragment is alone in its cell on a clean face, where a film that grows is crowded and rough. Energies are electronic, with no zero-point energy unless they say so. The slab is W64, with its lowest 32 atoms held, in a cell of 1.14 nm² by 25 Å, with a dipole correction. Its k-mesh is 3×3 for structures and 3×3 for energies, which are extrapolated from a Gaussian smearing of 0.2 eV. Each energy had a search for lower electronic states. rev-vdW-DF2's also tested for a magnet, and the other methods have spin only where it found one. Wavenumbers are with the slab held still, so by the reduced mass the stretch of a bond to one of its atoms is too low, by up to about half where that atom is much the lighter. Reactants and products are each at their lowest found, and apart, from runs that aren't among those timed here. For a metal complex that any cycle doses, a whole silane, H2, O2, O3 and N2O, that is only among the forms in which it lands from the gas. Atoms count as bonded within 1.22 times the sum of their covalent radii plus 0.1 Å, and hollows of different stacking aren't told apart.", "search": "The learned potential PET-MAD began 18 scans and 40 guesses with the bonds half made, and refined the lowest, which it also tried at 24 other places. Another learned potential climbed from 32 copies of the lowest tops. DFT tried 2 of the lowest paths, and a lower one may exist. Moves between sites and conformers are taken to be faster than the step. One calculator jumped between all these structures, which is the likely cause of any warning on its trajectory's energy.", "known_errors": ["Against 15 barriers of small molecules on Ru, Rh, Ir and NiAl, derived from measurements (three are those of functionals that match molecular beams, one of them RPBE), the mean absolute error was 0.41 eV (46% of the mean size) in rev-vdW-DF2, 0.50 (55%) in r²SCAN+rVV10, 0.35 (39%) in optB88-vdW and 0.16 (18%) in RPBE. On average rev-vdW-DF2 put the 7 from the gas 0.56 eV (77%) too low, the 5 splittings on the surface 0.29 eV (31%) too low and the 3 recombinations 0.28 eV (22%) too high. In rev-vdW-DF2, 29 differences between them of over 0.2 eV (0.87 on average) were 58% off, and 86% had the right sign. So rev-vdW-DF2 missed our pass mark (0.2 eV and 25%, with differences under 50% off and 85% right in sign). RPBE met it. Trends between faces are barely tested. No measured case had a halogen, a precursor or a large ligand, or was on Mo or a silicide.", "In all 26 whole reactions that were checked against tabulated enthalpies (of metal halides, carbonyls and RuO₄), all four methods put the way from the gaseous precursor to the film too far uphill, by a mean 1.6 to 1.9 eV a molecule (47% to 57% of the mean size). Their spread doesn't show this error, and how it's shared among the steps is unknown.", "A random 162 steps were searched again on PET-MAD alone, about three times as hard and from another seed. In rev-vdW-DF2 its top was over 0.1 eV lower (about 14% of a typical barrier) in 24, and that much higher in 11. Only 10 of the lower ones were converged saddles that lead to the products, and those were at most 0.5 eV lower.", "As a test of the program alone, VASP made r²SCAN+rVV10 single points on the same structures for 1099 steps of smaller fragments without spin. Its barriers differed from our DFT code's by a mean 0.004 eV (0.6% of their mean size), and by at most 0.03."], "outcome": "The top is a saddle that was converged on DFT's forces, with a negative curvature along its mode. DFT relaxations from its two sides gave the structures before and after it. Those could stop at 0.05 eV/Å, so either may be a shelf and no true minimum.", "top_above_the_reactants_eV": {"rev-vdW-DF2": 0.55, "r²SCAN+rVV10": 0.59, "optB88-vdW": 0.56, "RPBE": 0.59, "range": "0.04 eV, 7% of their mean size (0.04 eV without RPBE)"}, "reaction_energy_eV": {"rev-vdW-DF2": -1.07, "r²SCAN+rVV10": -1.16, "optB88-vdW": -1.02, "RPBE": -1.21, "range": "0.19 eV, 17% of their mean size (0.14 eV without RPBE)", "signs": "agree"}, "rates": {"about": "By transition-state theory, at kT/h over the highest in free energy of the top and the two sides, with no tunnelling, diffusion or count of equivalent paths. Where two fragments meet, a constant is per site, and is to be multiplied by both coverages. The adsorbate's atoms vibrate harmonically on a rigid slab, with imaginary modes and those under 50 cm⁻¹ raised to that, which understates the entropy of what is loosely bound.", "°C": [200, 300, 400], "forward": {"rev-vdW-DF2_zero_point_change_to_the_top_eV": -0.01, "rev-vdW-DF2_prefactor_over_the_top_at_300_°C_per_s": "1.3e+13", "log10_rate_constant_per_s": {"rev-vdW-DF2": [7.3, 8.3, 9.1], "r²SCAN+rVV10": [6.9, 8.0, 8.8], "optB88-vdW": [7.2, 8.3, 9.0], "RPBE": [6.9, 8.0, 8.8], "range": [0.4, 0.3, 0.3], "range_without_RPBE": [0.4, 0.3, 0.3]}}, "backward": {"rev-vdW-DF2_zero_point_change_to_the_top_eV": -0.02, "rev-vdW-DF2_prefactor_over_the_top_at_300_°C_per_s": "9.5e+12", "log10_rate_constant_per_s": {"rev-vdW-DF2": [-4.1, -1.1, 1.1], "r²SCAN+rVV10": [-5.5, -2.2, 0.1], "optB88-vdW": [-3.6, -0.7, 1.4], "RPBE": [-6.0, -2.7, -0.3], "range": [2.4, 2.0, 1.7], "range_without_RPBE": [1.9, 1.5, 1.3]}}}, "in_rev-vdW-DF2": {"apart": {"WOF4*": "W to 4 W; F to 1 W (×3); O to 1 W", "SiH3*": "Si to 3 W; H to 1 W (×2)", "WOF3*": "W to 4 W; F to 1 W (×2); O to 1 W", "SiH3F*": "Si to 3 W; H to 1 W (×3)"}, "along_the_path": {"before": {"eV_against_the_top_on_the_structures_mesh": -0.49, "parting_W1–F4_Å": 2.07, "forming_F4–Si7_Å": 3.18, "bonded": "W to 4 W; F to 1 W (×3); O to 1 W; Si to 3 W; H to 1 W (×2)"}, "top": {"eV_against_the_top_on_the_structures_mesh": 0.0, "parting_W1–F4_Å": 2.45, "forming_F4–Si7_Å": 2.06, "bonded": "W to 4 W; F to 1 W (×3); O to 1 W; Si to 4 W; H to 1 W (×2)"}, "after": {"eV_against_the_top_on_the_structures_mesh": -0.47, "parting_W1–F4_Å": 3.57, "forming_F4–Si7_Å": 1.7, "bonded": "W to 3 W; F to 1 W (×3); O to 1 W; Si to 4 W; H to 1 W (×2)"}}, "at_the_top": {"bonds_to_the_slab_Å": {"W1–W(s)": [2.68, 2.8, 2.89, 3.25], "F2–W(s)": [2.23], "F4–W(s)": [2.24], "F5–W(s)": [2.21], "O6–W(s)": [2.06], "Si7–W(s)": [2.5, 2.5, 2.88, 3.1], "H9–W(s)": [1.82], "H10–W(s)": [1.82]}, "own_bonds_Å": {"W1–F2": 1.98, "W1–F3": 1.91, "W1–F4": 2.45, "W1–F5": 2.05, "W1–O6": 1.81, "F4–Si7": 2.06, "Si7–H8": 1.48, "Si7–H9": 1.75, "Si7–H10": 1.75}, "bader_charge_e": -1.87, "bader_charges_e": {"W1": 1.98, "F2": -0.66, "F3": -0.62, "F4": -0.78, "F5": -0.68, "O6": -0.97, "Si7": 1.45}, "work_function_eV": {"clean": 5.02, "with_it": 5.44}, "d_band_centre_of_the_bonded_atoms_when_clean_eV": 0.0, "largest_move_of_a_slab_atom_Å": 0.15, "wavenumbers_cm-1": "221i 39 52 111 125 139 142 158 180 203 230 256 294 308 314 354 384 417 424 439 500 601 644 670 723 930 1001 1608 1615 2188", "structure_Å": "W1 0.00 0.00 2.24; F2 -1.69 1.01 2.37; F3 0.12 0.50 4.08; F4 1.95 -1.47 2.25; F5 1.73 1.09 2.19; O6 -0.65 -1.69 2.13; Si7 3.61 -2.66 1.96; H8 3.83 -2.82 3.42; H9 4.47 -1.14 1.82; H10 2.45 -3.97 1.83; W(s) 1.87 -1.45 0.01; W(s) 1.07 1.17 0.08; W(s) -0.87 -1.57 0.08; W(s) -1.67 1.07 0.13; W(s) 2.83 -4.09 0.05; W(s) 5.60 -4.09 0.05; W(s) 4.69 -1.47 0.04"}}, "run_times": ["a search for a fragment's poses with the learned potential PET-MAD (70 atoms): 637 s on 16 vCPUs (AMD EPYC).", "a search for a step's saddles with the learned potential PET-MAD (74 atoms): 1,046 s on 16 vCPUs (AMD EPYC).", "rev-vdW-DF2 search for a saddle and its ends in our DFT code, with the learned potential PET-MAD choosing the steps (74 atoms): 1,667 s on 16 vCPUs (AMD EPYC).", "rev-vdW-DF2 relaxation of a slab in our DFT code (64 atoms): 78 s on 16 vCPUs (Intel Xeon).", "rev-vdW-DF2 single point on a slab in our DFT code, with a search for lower electronic states, 3 runs (64 to 74 atoms): 122 to 408 s each on 16 vCPUs (AMD EPYC, Intel Xeon).", "r²SCAN+rVV10 single point on a slab in our DFT code, with a search for lower electronic states, 2 runs (64 to 74 atoms): 151 to 317 s each on 16 vCPUs (AMD EPYC).", "optB88-vdW single point on a slab in our DFT code, with a search for lower electronic states, 2 runs (64 to 74 atoms): 45 to 64 s each on 16 vCPUs (AMD EPYC).", "RPBE single point on a slab in our DFT code, with a search for lower electronic states, 2 runs (64 to 74 atoms): 29 to 184 s each on 16 vCPUs (AMD EPYC, Intel Xeon).", "searches for saddles and their ends with a learned potential, and not DFT (74 atoms): 24 s on one shared H100.", "rev-vdW-DF2 force constants of an adsorbate by finite differences in our DFT code, 2 runs (74 atoms): 1,529 to 2,451 s each on 16 vCPUs (Intel Xeon)."]}